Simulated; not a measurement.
{"formula": "CoRh3Sb4", "space_group": "Pm", "property": "relaxed structure and formation energy", "method": {"name": "r²SCAN", "program": "dft", "known_error": "On magnetic metals in our tests, it missed measured formation enthalpies by 0.08 eV per atom and volumes by 2% on average. Its competing phases and elements may have used any of our builds. Put on one zero, their energies agreed within 0.13 meV per atom in nine of ten, but about one magnetic run in fifty ended in another state."}, "notes": ["A learned potential took the relaxation's first steps, and DFT finished it. No distortion of lower symmetry was looked for, except any that an order of spins or orbitals brings, so the crystal may be unstable against one.", "The values with spin–orbit coupling rest on a further run, with no atom moved and the spins started along c. All the others leave it out.", "The hull is built from a list of measured and predicted phases of these elements, in the same method. Most of those were relaxed by a learned potential and then loosely by DFT, which in a few left the potential's cell as it was.", "In our tests the cohesive energies of 22 transition metals missed by 0.4 eV per atom on average, and a compound carries its elements' errors in proportion.", "The states at the Fermi level are averaged over about 0.1 eV.", "A label such as Rh1 counts that element's sites, in the structure's order.", "Our list of phases has no other structure of this formula, so none was compared.", "r²SCAN puts the magnetic metals Cr, Fe and Co too low in energy beside many of their compounds, so one that has been made can seem unstable, most of all where that element is among its competing phases. In our tests, the formation energies of CoSb, Co₂P, Zr₂Co, HfCo₂, FeGe, FeSi and Cr₃Si lay about 0.1 to 0.2 eV per atom above measured ones, but those of Pt's alloys with Cr or Fe (CrPt₃, FePt, FePt₃ and Fe₃Pt) lay about as far below."], "caution": "Some of these results are doubtful; see the notes after them.", "values": {"formation_energy_eV_per_atom": -0.384, "energy_above_hull_meV_per_atom": 67, "cohesive_energy_eV_per_atom": 4.29, "band_gap_eV": 0.0, "states_at_fermi_level_per_eV_per_atom": 0.39, "unenhanced_sommerfeld_coefficient_mJ_per_K2_per_mol_of_atoms": 0.92, "density_g_per_cm3": 9.53, "volume_Å3_per_atom": 18.61, "magnetic_order": "antiferromagnetic", "kind_of_order_is_decided_in_this_method": true, "net_moment_μB_per_formula_unit": 0.0, "formation_energy_with_spin_orbit_eV_per_atom": -0.377, "band_gap_with_spin_orbit_eV": 0.0, "states_at_fermi_level_with_spin_orbit_per_eV_per_atom": 0.39, "dimensions_of_bonding": 3, "is_polar": true, "nearest_neighbours_Å": {"Co–Sb": 2.61, "Rh–Sb": 2.64}, "neighbours": {"Co": "6 Sb (2 at 2.61, 1 at 2.62 and 3 at 2.63 Å) and 2 Rh at 2.77 Å", "Rh1": "6 Sb (2 at 2.65, 2 at 2.68 and 2 at 2.69 Å) and 2 Co at 2.77 Å", "Rh2": "6 Sb (2 at 2.68, 3 at 2.70 and 1 at 2.76 Å) and 2 Rh at 2.77 and 2.78 Å", "Rh3": "6 Sb (1 at 2.64, 4 at 2.67 and 1 at 2.69 Å) and 2 Rh at 2.77 and 2.78 Å", "Sb1 and Sb2": "1 Co at 2.62 to 2.63 Å and 5 Rh at 2.65 to 2.70 Å", "Sb3 and Sb4": "2 Co at 2.61 to 2.63 Å and 4 Rh at 2.64 to 2.76 Å"}, "shortest_distances_of_other_pairs_Å": {"Sb–Sb": 3.39, "Co–Co": 3.94}, "lowest_mixture_of_other_formulas": [{"formula": "RhSb", "space_group": "Pnma", "share_of_atoms": 0.5, "formation_energy_eV_per_atom": -0.524, "structure_is_from": "the Materials Project"}, {"formula": "RhSb2", "space_group": "P2_1/c", "share_of_atoms": 0.375, "formation_energy_eV_per_atom": -0.505, "structure_is_from": "the Materials Project"}, {"formula": "Co", "share_of_atoms": 0.125}], "energy_above_that_mixture_meV_per_atom": 67}, "structure": {"cell": {"a": 5.531, "b": 3.943, "c": 6.825, "beta": 90.12}, "sites": [["Co", "1a", 0, 0, 0], ["Rh", "1a", 0.4996, 0, 0.0196], ["Rh", "1b", 0.4927, 0.5, 0.4943], ["Rh", "1b", 0.9919, 0.5, 0.5223], ["Sb", "1a", 0.2256, 0, 0.3379], ["Sb", "1a", 0.7332, 0, 0.6807], ["Sb", "1b", 0.2504, 0.5, 0.8472], ["Sb", "1b", 0.7727, 0.5, 0.1699]], "relaxed_in": "r²SCAN", "before_relaxation": {"source": "a calculated one from the Open Quantum Materials Database", "space_group": "Pm", "cell": {"a": 5.532, "b": 3.984, "c": 6.873, "beta": 90.13}, "sites": [["Co", "1a", 0, 0, 0], ["Rh", "1a", 0.5001, 0, 0.0071], ["Rh", "1b", 0.4974, 0.5, 0.4988], ["Rh", "1b", 0.9973, 0.5, 0.5074], ["Sb", "1a", 0.2387, 0, 0.3316], ["Sb", "1a", 0.7486, 0, 0.6753], ["Sb", "1b", 0.2402, 0.5, 0.8442], ["Sb", "1b", 0.7666, 0.5, 0.1623]]}}, "notes_on_the_results": {"notes": ["The formation energy is relative to ferromagnetic fcc Co (lower in r²SCAN than its usual form), fcc Rh and rhombohedral Sb.", "Only some starts reach its moments, and DFT often gives such a metal moments that the real one lacks, so this one's may not be real."]}, "run_times": {"relaxation_and_ground_state": ["The learned potential PET-OMat, first guess at the structure, which DFT may not use (8 atoms): 8 s on 4 vCPUs (Intel Xeon).", "r²SCAN single point, 12 runs (8 atoms): from 11 s (210 k-points, light settings) to 46 s (210 k-points, spin-polarised, light settings) on 4 vCPUs (AMD EPYC), summing to 4.7 min.", "r²SCAN single point, 12 runs: from 15 s (8 atoms, 600 k-points) to 61 s (16 atoms, 384 k-points, spin-polarised) on 16 vCPUs (AMD EPYC), summing to 6.7 min.", "r²SCAN relaxation, 12 runs: from 11 s (8 atoms, 240 k-points, 5 steps) to 4.8 min (32 atoms, 192 k-points, spin-polarised, 5 steps) on 16 vCPUs (AMD EPYC), summing to 22 min.", "r²SCAN single point with band energies (16 atoms, 384 k-points, bands at 205 k-points, spin-polarised): 2.4 min on 16 vCPUs (AMD EPYC).", "r²SCAN single point with density of states (16 atoms, 75 k-points, 600-point k-mesh for the density of states, spin-polarised): 75 s on 16 vCPUs (AMD EPYC).", "r²SCAN+SOC single point with density of states (16 atoms, 75 k-points, 600-point k-mesh for the density of states): 2.9 min on 16 vCPUs (AMD EPYC).", "Together these used 9.6 vCPU-hours."]}}